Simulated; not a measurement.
{"formula": "BaSrYNbO6", "space_group": "F-43m", "property": "Bader charges", "method": {"name": "r²SCAN, with Bader's analysis of the density", "program": "our DFT code", "known_error": "In our tests on over 100 crystals, our DFT code's and VASP's mean charges of an element differed by 0.01 e in the median, and by about 0.3 e at most, in perchlorates, where our DFT code's match a calculation with all the electrons."}, "notes": ["A Bader charge is not an oxidation state: in a salt it's usually smaller, and in an alloy it also counts how the atoms share the space.", "Our own script averages the atoms' charges, and gives any maximum of the density on a bond between two like atoms of a non-metal or metalloid to those atoms.", "The remaining notes are on the crystal's structure and ground state.", "In a wide-gap oxide of Ti, V, Nb, Ta, Mo or W, the gap in r²SCAN is typically 0 to 15% below the measured edge of absorption, by our tests."], "structure": {"cell": {"a": 8.404}, "sites": [["Ba", "4a", 0, 0, 0], ["Sr", "4b", 0.5, 0.5, 0.5], ["Y", "4c", 0.25, 0.25, 0.25], ["Nb", "4d", 0.75, 0.75, 0.75], ["O", "24g", 0.5136, 0.25, 0.25]], "relaxed_in": "r²SCAN", "starting_structure": "a calculated one from the Materials Project"}, "values": {"mean_charges_e": {"Ba": 1.58, "Sr": 1.66, "Y": 2.2, "Nb": 2.88, "O": -1.39}, "mean_basin_volumes_Å3": {"Ba": 22.8, "Sr": 18.2, "Y": 11.6, "Nb": 8.7, "O": 14.5}}, "ground_state": {"method": "r²SCAN", "program": "our DFT code", "energy_above_hull_meV_per_atom": 38, "magnetic_order": "none"}, "notes_on_the_results": {"notes": ["The remaining notes are on the crystal's structure and ground state.", "Another structure of this formula, one from the Materials Project in space group P-1, lies 25 meV per atom below the crystal."]}, "run_times": {"this_property": ["Our DFT code, r²SCAN single point with Bader charges (10 atoms, 7×7×7 k-mesh): 13 s on 4 vCPUs (AMD EPYC)."]}}